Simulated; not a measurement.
{"formula": "Hf8MnPd3", "space_group": "P4/mmm", "property": "electric field gradients and quadrupole couplings", "method": {"name": "r²SCAN", "program": "our DFT code", "known_error": "In our tests on 74 crystals, none a known magnet or with a U, 83 quadrupole couplings lay typically 10% from the measured ones, but small ones can be far off, and in four salts with nearly degenerate d orbitals Fe's Mössbauer splittings were mostly 1.6 to 3 times too large."}, "notes": ["The gradients are for atoms at rest. Vzz is the tensor's principal value of largest size. A coupling is the size of eQVzz/h, for the isotope's tabulated quadrupole moment Q (Stone, IAEA, INDC(NDS)-0833, 2021). A site's number counts its element's sites in the structure's order.", "Spin–orbit coupling is left out, which can move the gradients at and beside Hf. In our tests it moved some heavy elements' by next to nothing, and Bi's in Bi₂Se₃ by over half.", "The gradients are those of the magnetic state, whose order, uneven filling of the orbitals or slight distortion can give a site a gradient or an asymmetry that the structure's symmetry forbids. Where it makes a site's atoms differ, the largest is given. An NQR line leaves out the hyperfine field of that order, which would split it.", "The remaining notes are on the crystal's structure and ground state.", "r²SCAN can give a metal moments that are too large, or that the real one lacks, and can choose the wrong order."], "caution": "Some of these results are doubtful; see the notes after them.", "structure": {"cell": {"a": 3.244, "c": 22.167}, "sites": [["Hf", "2g", 0, 0, 0.1751], ["Hf", "2g", 0, 0, 0.331], ["Hf", "2h", 0.5, 0.5, 0.0835], ["Hf", "2h", 0.5, 0.5, 0.4218], ["Mn", "1a", 0, 0, 0], ["Pd", "1b", 0, 0, 0.5], ["Pd", "2h", 0.5, 0.5, 0.2526]], "relaxed_in": "r²SCAN", "starting_structure": "a calculated one, made by putting other elements into a structure from the Materials Project or the Crystallography Open Database and relaxing it with the learned potential PET-OMat"}, "values": {"sites": {"Hf1": {"Vzz_1e21_V_per_m2": 3.59, "asymmetry": 0.0, "isotope": "177Hf", "quadrupole_coupling_size_MHz": 293, "highest_NQR_line_MHz": 62.8}, "Hf2": {"Vzz_1e21_V_per_m2": 7.66, "asymmetry": 0.0, "isotope": "177Hf", "quadrupole_coupling_size_MHz": 624, "highest_NQR_line_MHz": 134}, "Hf3": {"Vzz_1e21_V_per_m2": 6.35, "asymmetry": 0.0, "isotope": "177Hf", "quadrupole_coupling_size_MHz": 517, "highest_NQR_line_MHz": 111}, "Hf4": {"Vzz_1e21_V_per_m2": 6.58, "asymmetry": 0.0, "isotope": "177Hf", "quadrupole_coupling_size_MHz": 536, "highest_NQR_line_MHz": 115}, "Mn": {"Vzz_1e21_V_per_m2": -1.24, "asymmetry": 0.0, "Vzz_axis": "along c", "isotope": "55Mn", "quadrupole_coupling_size_MHz": 9.9, "highest_NQR_line_MHz": 2.97}, "Pd1": {"Vzz_1e21_V_per_m2": -5.95, "asymmetry": 0.0, "isotope": "105Pd", "quadrupole_coupling_size_MHz": 95.0, "highest_NQR_line_MHz": 28.5}, "Pd2": {"Vzz_1e21_V_per_m2": -5.66, "asymmetry": 0.0, "isotope": "105Pd", "quadrupole_coupling_size_MHz": 90.3, "highest_NQR_line_MHz": 27.1}}}, "ground_state": {"method": "r²SCAN", "program": "our DFT code", "energy_above_hull_meV_per_atom": 30, "magnetic_order": "antiferromagnetic", "kind_of_order_is_decided_in_this_method": false}, "notes_on_the_results": {"notes": ["By Löwdin's projections, Mn's d orbitals hold 5.52 electrons, and dxy + dx²−y² − (dxz + dyz)/2 − dz² is +0.01, with z along the axis of Vzz. These counts move charge from anions to cations, so they compare only between sites with like neighbours, and to about 0.03 electron. A positive imbalance makes Vzz more positive, but uneven p orbitals, which aren't counted, often outweigh it.", "The gradient at Pd1 and Pd2 is what is left of large parts that cancel. In our repeats of gradients over 0.3 × 10²¹ V/m² that passed our other checks, our DFT code's and VASP's sizes differed by over a quarter at 3 of 36 sites of Pd and 12 of 55 of Pt.", "At Hf1, Hf2, Hf3, Hf4, Pd1 and Pd2, a coarser mesh of k-points may change the gradient by up to a quarter, or by 0.04 × 10²¹ V/m² where it is small.", "The remaining notes are on the crystal's structure and ground state.", "The magnetic order is undecided, since the lowest states are too close to rank with confidence."]}, "run_times": {"this_property": ["Our DFT code, r²SCAN single point with electric field gradients, 2 runs (24 atoms, spin-polarised): 66 s (242 k-points) and 1.9 min (392 k-points) on 16 vCPUs (AMD EPYC).", "Our DFT code, r²SCAN single point (24 atoms, 242 k-points, spin-polarised): 1.8 min on 16 vCPUs (AMD EPYC).", "Together these used 77 vCPU-minutes."]}}